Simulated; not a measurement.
{"formula": "GeSi", "crystal": "ordered SiGe", "space_group": "F-43m", "property": "how much a point defect lowers the lattice thermal conductivity", "of": {"defect": "Pb on Ge's site", "site": "4a (0, 0, 0)", "charge": 0, "unpaired_electrons": 0, "guest's_distance_from_that_site_in_r²SCAN_Å": 0.0, "masses_amu": {"Pb": 207.2, "Ge": 72.6}, "1e20_per_cm3_as_percent_of_the_atoms": 0.21}, "series": ["Defects on Ge's site in ordered SiGe, at a charge of 0, as scatterers of heat", "Pb on Ge's site in ordered SiGe, at each charge, as a scatterer of heat", "Pb on Ge's site in different crystals, at a charge of 0, as a scatterer of heat"], "method": {"programs": "VASP 6.6.1 for the forces, phono3py 4.13 for three-phonon scattering and the Boltzmann equation, FourPhonon 1.3 for four-phonon scattering, and our own scripts for the sum over the three lowest branches, isotope scattering (by Tamura's formula), relaxations, force constants and T-matrix", "steps": ["The defect's spin and starting structure were taken from a separate search of ours in VASP, among several structures. By that search's energies in r²SCAN, set against HSE06's band edges, this is its stable charge for Fermi levels from 0 to 1.09 eV above the valence-band top, in a gap of 1.09 eV.", "It was relaxed in r²SCAN in supercells of 64 and 216 sites, and from r²SCAN's structure in HSE06 and in PBEsol in 64, each at that method's own lattice constants. Since one k-point can distort a defect in the small supercell, r²SCAN relaxed it there with 4 symmetric ones, and the force that one alone then leaves was taken out of the other two methods' relaxations. Its distances and stretching constants are given for the large supercell in r²SCAN, and for the small one in the other two.", "In each of those, force constants were calculated for the guest and its first neighbours, and for any far-moved or spin-bearing atoms and their neighbours, by moves of ±0.02 Å, with symmetry used for equivalent atoms. In r²SCAN's small supercell that was done for the nearest 17 atoms, out to about the second neighbours, and every method takes the outer ones' part from there. HSE06 and PBEsol take the change from the small supercell to the large one from r²SCAN. Further out, to about 11 Å, the change in the force constants comes from the defect's strain and the pure crystal's third-order constants.", "Each phonon's rate of scattering is the T-matrix's, which holds to all orders for one defect in an endless crystal (after Mingo and others, 2010). It's averaged over the defect's orientations, multiplied by the concentration, and added to the phonon's other rates. A rate that is given for a frequency is a weighted mean over the phonons within about 12% of it, each scaled to it as the fourth power (or within about 20% and as the square, for the pure crystal's). So near a sharp resonance it can be far from the rate at that very frequency. Mass and bonds interfere, so their separate parts don't add up to the whole. A resonance here is a frequency at which one scattering channel's phase shift rises through an odd multiple of π/2, where that channel scatters as strongly as it can. It may be sharp or very broad, and is counted only if the shift goes on by at least 0.1π before it falls back. The shifts are found with the crystal's spectrum smoothed over about 0.2% of its highest frequency, so a resonance that needs a sharper feature of that spectrum, such as a flat band's edge, isn't counted. In 200 tests on coarser grids of frequencies and wavevectors, 96% gave the same result within 3%. In the others the lowest resonance moved by up to 60%, or was found on only one grid.", "The pure crystal was relaxed in each method, at 0 K and with no thermal expansion. HSE06's was relaxed in r²SCAN with the hybrid's change in the forces and stress added, as found in a supercell of 64 atoms.", "Its harmonic force constants come from moving each atom by ±0.02 Å, in r²SCAN in a supercell of 216 atoms. HSE06's and PBEsol's are those, plus the method's own difference from r²SCAN in 64 atoms. Each supercell has one k-point, away from Γ, and a cutoff of 420 eV. The host's Ge has its d shell in the PAW core. The dipoles' long-range part has VASP's Born charges in PBEsol, and the electronic permittivity in r²SCAN from our DFT code.", "Its third- and fourth-order constants were fitted to the forces in small, randomly shaken supercells, in r²SCAN and in PBEsol. HSE06 has no fit of its own. It takes r²SCAN's, with the third order multiplied by 1.01, the ratio of the two methods' cubic forces in one shaken supercell.", "The conductivity is the lattice's alone, with three-phonon, four-phonon and natural isotope scattering, and is a mean over directions unless one is named. Relaxation times were summed over a mesh of 29,791 wavevectors, except in the three lowest branches, which our own script summed over 6,000 distinct ones that crowd towards Γ. There the three- and four-phonon rates are interpolated, with the three-phonon ones near Γ calculated on meshes two and four times as fine. For longer waves than were calculated, both are taken to fall as the square of the frequency. What the full solution of the Boltzmann equation adds to the relaxation times' result was taken from a mesh of 9,261 wavevectors, and the tunnelling between branches was added."], "known_error": "This method missed our pass mark against measurements at 300 K. For 11 impurities that give few free carriers, r²SCAN's added thermal resistivity is typically off by a factor of 1.6, either way, where the mark was 1.5. The worst three are off by 2.5 to 3, and the conductivity itself typically by 22%. Of 21 pairs of their samples that differ clearly, 15 are in the right order. A twelfth impurity gave no result. The change in the force constants is cut off beyond the nearest atoms, in every method alike. Against r²SCAN's own forces for a frozen sound wave, on ten dopants, that put the bonds' part of the scattering off by about 10% in the middle of the acoustic band, and by a typical factor of 1.5 (2.7 at worst) at the lowest frequencies tested, either way. Against published calculations of 12 defects, r²SCAN's added resistivity is within 40% for nine. For three shallow dopants it's about two to four times smaller than theirs, which we haven't explained."}, "results": {"r²SCAN": {"mean_conductivity_at_300_K_W_per_m_K": {"pure": 128, "1e17 per cm³": 126, "1e18 per cm³": 115, "1e19 per cm³": 85.9, "1e20 per cm³": 44.0, "1e21 per cm³": 16.7}, "defects_per_cm3_that_lower_it_by": {"a tenth": 9.6e+17, "half": 3.4e+19}, "with_1e20_defects_per_cm3": {"fall_at_300_K_percent": 66, "added_thermal_resistivity_at_300_K_m_K_per_kW": 15, "conductivity_at_300_K_with_part_of_the_scattering_W_per_m_K": {"the change of mass alone": 46.5, "the change of the bonds alone": 97.8}, "other_conductivities_W_per_m_K": {"at 200 K": {"pure": 194, "with_defects": 60.5}, "at 400 K": {"pure": 95.0, "with_defects": 36.2}, "at 600 K": {"pure": 61.1, "with_defects": 27.3}, "with boundaries that limit free paths to 20 nm, at 300 K": {"pure": 10.5, "with_defects": 8.03}, "with boundaries that limit free paths to 100 nm, at 300 K": {"pure": 29.5, "with_defects": 16.3}, "with boundaries that limit free paths to 1000 nm, at 300 K": {"pure": 73.1, "with_defects": 26.1}}, "below_which_half_of_the_heat_is_carried_by_relaxation_times_at_300_K": {"frequency_THz": {"pure": 2.1}, "free_path_nm": {"pure": 780}}, "mean_scattering_rates_of_phonons_at_300_K_per_ns": {"0.5 THz": {"by_the_defects": 0.039, "by_their_mass_alone": 0.036, "by_their_bonds_alone": 0.0015, "in_the_pure_crystal": 0.74}, "1 THz": {"by_the_defects": 1.0, "by_their_mass_alone": 0.77, "by_their_bonds_alone": 0.024, "in_the_pure_crystal": 1.9}, "1.5 THz": {"by_the_defects": 19, "by_their_mass_alone": 7.9, "by_their_bonds_alone": 0.15, "in_the_pure_crystal": 2.6}, "2 THz": {"by_the_defects": 280, "by_their_mass_alone": 110, "by_their_bonds_alone": 0.98, "in_the_pure_crystal": 4.0}, "3 THz": {"by_the_defects": 54, "by_their_mass_alone": 56, "by_their_bonds_alone": 40, "in_the_pure_crystal": 22}, "4 THz": {"by_the_defects": 54, "by_their_mass_alone": 39, "by_their_bonds_alone": 22, "in_the_pure_crystal": 33}}}, "lowest_resonance": {"frequency_THz": 1.9}, "the_guest's_neighbours": [{"to": "4 Si", "distance_Å": 2.58, "stretching_constant_eV_per_Å2": 7.3}], "Ge's_neighbours_in_the_pure_crystal": [{"to": "4 Si", "distance_Å": 2.4, "stretching_constant_eV_per_Å2": 7.3}], "principal_stiffnesses_against_moving_that_atom_alone_eV_per_Å2": {"Pb": [11.3, 11.3, 11.3], "Ge in the pure crystal": [12.7, 12.7, 12.7]}}, "HSE06": {"mean_conductivity_at_300_K_W_per_m_K": {"pure": 133, "1e17 per cm³": 131, "1e18 per cm³": 120, "1e19 per cm³": 90.6, "1e20 per cm³": 46.9, "1e21 per cm³": 17.9}, "defects_per_cm3_that_lower_it_by": {"a tenth": 1e+18, "half": 3.6e+19}, "with_1e20_defects_per_cm3": {"fall_at_300_K_percent": 65, "added_thermal_resistivity_at_300_K_m_K_per_kW": 14, "conductivity_at_300_K_with_part_of_the_scattering_W_per_m_K": {"the change of mass alone": 49.4, "the change of the bonds alone": 103}, "other_conductivities_W_per_m_K": {"at 200 K": {"pure": 203, "with_defects": 64.9}, "at 400 K": {"pure": 99.5, "with_defects": 38.4}, "at 600 K": {"pure": 64.4, "with_defects": 29.1}, "with boundaries that limit free paths to 20 nm, at 300 K": {"pure": 10.7, "with_defects": 8.26}, "with boundaries that limit free paths to 100 nm, at 300 K": {"pure": 30.5, "with_defects": 16.8}, "with boundaries that limit free paths to 1000 nm, at 300 K": {"pure": 75.5, "with_defects": 27.1}}, "below_which_half_of_the_heat_is_carried_by_relaxation_times_at_300_K": {"frequency_THz": {"pure": 2.2}, "free_path_nm": {"pure": 810}}, "mean_scattering_rates_of_phonons_at_300_K_per_ns": {"0.5 THz": {"by_the_defects": 0.038, "by_their_mass_alone": 0.035, "by_their_bonds_alone": 0.0014, "in_the_pure_crystal": 0.68}, "1 THz": {"by_the_defects": 0.98, "by_their_mass_alone": 0.75, "by_their_bonds_alone": 0.023, "in_the_pure_crystal": 1.9}, "1.5 THz": {"by_the_defects": 17, "by_their_mass_alone": 7.5, "by_their_bonds_alone": 0.14, "in_the_pure_crystal": 2.6}, "2 THz": {"by_the_defects": 290, "by_their_mass_alone": 110, "by_their_bonds_alone": 0.87, "in_the_pure_crystal": 3.8}, "3 THz": {"by_the_defects": 54, "by_their_mass_alone": 56, "by_their_bonds_alone": 38, "in_the_pure_crystal": 22}, "4 THz": {"by_the_defects": 53, "by_their_mass_alone": 39, "by_their_bonds_alone": 21, "in_the_pure_crystal": 30}}}, "lowest_resonance": {"frequency_THz": 1.9}, "the_guest's_neighbours": [{"to": "4 Si", "distance_Å": 2.57, "stretching_constant_eV_per_Å2": 7.8}], "Ge's_neighbours_in_the_pure_crystal": [{"to": "4 Si", "distance_Å": 2.4, "stretching_constant_eV_per_Å2": 7.7}], "principal_stiffnesses_against_moving_that_atom_alone_eV_per_Å2": {"Pb": [11.7, 11.7, 11.7], "Ge in the pure crystal": [13.1, 13.1, 13.1]}}, "PBEsol": {"mean_conductivity_at_300_K_W_per_m_K": {"pure": 107, "1e17 per cm³": 106, "1e18 per cm³": 96.8, "1e19 per cm³": 75.1, "1e20 per cm³": 41.2, "1e21 per cm³": 16.1}, "defects_per_cm3_that_lower_it_by": {"a tenth": 1e+18, "half": 4.4e+19}, "with_1e20_defects_per_cm3": {"fall_at_300_K_percent": 62, "added_thermal_resistivity_at_300_K_m_K_per_kW": 15, "conductivity_at_300_K_with_part_of_the_scattering_W_per_m_K": {"the change of mass alone": 43.6, "the change of the bonds alone": 84.1}, "other_conductivities_W_per_m_K": {"at 200 K": {"pure": 168, "with_defects": 57.1}, "at 400 K": {"pure": 77.5, "with_defects": 33.3}, "at 600 K": {"pure": 48.1, "with_defects": 24.4}, "with boundaries that limit free paths to 20 nm, at 300 K": {"pure": 9.7, "with_defects": 7.57}, "with boundaries that limit free paths to 100 nm, at 300 K": {"pure": 26.1, "with_defects": 15.2}, "with boundaries that limit free paths to 1000 nm, at 300 K": {"pure": 61.0, "with_defects": 24.3}}, "below_which_half_of_the_heat_is_carried_by_relaxation_times_at_300_K": {"frequency_THz": {"pure": 1.9}, "free_path_nm": {"pure": 840}}, "mean_scattering_rates_of_phonons_at_300_K_per_ns": {"0.5 THz": {"by_the_defects": 0.05, "by_their_mass_alone": 0.045, "by_their_bonds_alone": 0.002, "in_the_pure_crystal": 0.9}, "1 THz": {"by_the_defects": 1.5, "by_their_mass_alone": 1.1, "by_their_bonds_alone": 0.033, "in_the_pure_crystal": 2.1}, "1.5 THz": {"by_the_defects": 65, "by_their_mass_alone": 14, "by_their_bonds_alone": 0.24, "in_the_pure_crystal": 2.7}, "2 THz": {"by_the_defects": 83, "by_their_mass_alone": 170, "by_their_bonds_alone": 3.7, "in_the_pure_crystal": 7.5}, "3 THz": {"by_the_defects": 45, "by_their_mass_alone": 33, "by_their_bonds_alone": 37, "in_the_pure_crystal": 34}, "4 THz": {"by_the_defects": 50, "by_their_mass_alone": 34, "by_their_bonds_alone": 26, "in_the_pure_crystal": 35}}}, "lowest_resonance": {"frequency_THz": 1.7}, "the_guest's_neighbours": [{"to": "4 Si", "distance_Å": 2.58, "stretching_constant_eV_per_Å2": 7.3}], "Ge's_neighbours_in_the_pure_crystal": [{"to": "4 Si", "distance_Å": 2.41, "stretching_constant_eV_per_Å2": 7.2}], "principal_stiffnesses_against_moving_that_atom_alone_eV_per_Å2": {"Pb": [10.7, 10.7, 10.7], "Ge in the pure crystal": [12.0, 12.0, 12.0]}}}, "agreement": "At 300 K, 1e20 of these defects per cm³ lower the mean conductivity by 66% in r²SCAN, 65% in HSE06 and 62% in PBEsol. So the methods agree closely on the added resistivity, whose largest value is 1.08 times the smallest. Beside that of the Ge that it replaces, the guest's mean stiffness is 11% lower in r²SCAN, 11% lower in HSE06 and 11% lower in PBEsol. In every method the change of mass alone scatters more than that of the bonds. The lowest resonance is at 1.9 THz in r²SCAN, 1.9 THz in HSE06 and 1.7 THz in PBEsol.", "structure": {"host": {"cell_in_Å": {"r²SCAN": {"a": 5.553}, "HSE06": {"a": 5.546}, "PBEsol": {"a": 5.56}}, "sites_in_r²SCAN": [["Ge", "4a", 0.0, 0.0, 0.0], ["Si", "4c", 0.25, 0.25, 0.25]], "starting_structure": "a calculated one from the Materials Project"}, "the_guest's_place_in_r²SCAN_as_fractions_of_the_cell": [0.0, 0.0, 0.0], "nearby_atoms_in_r²SCAN_in_Å_from_the_guest_with_x_along_a_and_y_in_the_plane_of_a_and_b": [["Pb", 0.0, 0.0, 0.0], ["Si", 1.49, 1.49, 1.49], ["Si", -1.49, 1.49, -1.49], ["Si", 1.49, -1.49, -1.49], ["Si", -1.49, -1.49, 1.49], ["Ge", -2.81, -2.81, 0.0], ["Ge", 0.0, -2.81, 2.81], ["Ge", -2.81, 0.0, 2.81], ["Ge", 2.81, 2.81, 0.0], ["Ge", -2.81, 0.0, -2.81], ["Ge", 0.0, 2.81, -2.81], ["Ge", 2.81, 0.0, 2.81], ["Ge", 2.81, -2.81, 0.0], ["Ge", 0.0, -2.81, -2.81], ["Ge", 2.81, 0.0, -2.81], ["Ge", -2.81, 2.81, 0.0], ["Ge", 0.0, 2.81, 2.81]]}, "notes": {"on all the methods": ["These values are for this defect alone, spread at random, with no clusters or precipitates. The higher concentrations may be far more than the crystal can dissolve.", "Spin–orbit coupling is left out.", "In r²SCAN, the added resistivity at 1e20 per cm³ changes by 1.5% without the finest mesh of wavevectors, by relaxation times, and by 0.86% if the second neighbours' own force constants come from the strain alone.", "The real material's atoms are disordered, which scatters phonons strongly. This ordered model conducts much better, so a defect lowers its conductivity by a larger share.", "The pure crystal's own force constants and scattering rates were calculated once beforehand, in 105 core-hours, which the runs below leave out."]}, "run_times": ["r²SCAN relaxation in VASP, 2 runs (64 to 216 atoms): 330 to 573 s each on 32 vCPUs (AMD EPYC, Intel Xeon).", "r²SCAN relaxation in VASP (64 atoms): 61 s on 16 vCPUs (AMD EPYC).", "r²SCAN force constants in VASP (64 atoms): 620 s on 16 vCPUs (Intel Xeon).", "the change in the force constants, and the supercell's stability, 4 runs: 2 to 3 s each on 4 vCPUs (AMD EPYC, Intel Xeon).", "r²SCAN force constants in VASP, 2 runs (216 atoms): 1,011 to 1,336 s each on 32 vCPUs (AMD EPYC, Intel Xeon).", "the T-matrix, and the Boltzmann equation in phono3py, 3 runs: 287 to 392 s each on 16 vCPUs (AMD EPYC, Intel Xeon).", "the scattering's phase shifts, for any resonances, 3 runs: 87 to 110 s each on 16 vCPUs (Intel Xeon).", "HSE06 relaxation in VASP (64 atoms): 411 s on 16 vCPUs (Intel Xeon).", "HSE06 force constants in VASP (64 atoms): 1,585 s on 16 vCPUs (Intel Xeon).", "PBEsol relaxation in VASP (64 atoms): 46 s on 16 vCPUs (Intel Xeon).", "PBEsol force constants in VASP (64 atoms): 231 s on 16 vCPUs (AMD EPYC)."]}